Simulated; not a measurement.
{"material": "amorphous SiO₂/largely crystalline HfO₂ with an oxide layer of 50% La and 50% Ta", "family": "dipole layers between amorphous silica and largely crystalline hafnia", "design": {"dopant": "La", "codopant": "Ta", "share": 50}, "added_cations_1e14_per_cm2": {"La": 3.63, "Ta": 3.63}, "method": "Learned potentials made this structure. NEP89 quenched the two films, and PET-MAD relaxed them, and then, with every mass set to 25 u, melted the middle of the stack at 5000 K, held it at 3200 K for 4.5 ps, cooled it to 1400 K in 9 ps and then to 100 K, and relaxed it. r²SCAN at 500 eV (PAW, Γ point, dipole correction) then relaxed it for up to 12 steps, towards 0.12 eV/Å. Atoms tagged 0 stayed where the potentials put them, and those tagged 2 moved as one body. The undoped stacks' and crystalline oxides' values were calculated beforehand in the DFT code, with the same PAW files. A threshold shift is the vacuum step of a blank, which is the same stack with a layer of HfO₂, less this stack's.", "check_against_measurements": "This method missed its check: for six elements, differences between mean shifts were 0.32 V off, where 0.25 was allowed and predicting no change gives 0.44. That supports a large change's direction, and not its size. The other quantities are unchecked.", "limits": "There is no silicon channel, gate metal or fixed charge, and the layer was put at the interface by hand. The potentials have no explicit long-range electrostatics. PET-MAD's energies favour large dipoles more than r²SCAN's do, so it probably exaggerates differences between layers. The slab's free faces can set its gap. The melt's height is fixed by an assumed volume for each oxide, which the added thickness mostly repeats.", "note": "This is one small glass. Its step scatters from glass to glass by 0.6 to 1.2 V, depending on the layer, so only the mean of many is a prediction. A state's shares are as the DFT code divides it among the atoms, and another division would give other shares.", "zero_of_the_shifts": "The blank only adds HfO₂ to HfO₂, which should shift nothing, yet its vacuum step lies 0.26 ± 0.05 V from that of the stack with no layer, for an unknown cause. So the zero of these shifts is unsure by about that much, and those from the blank were mostly more negative than the measured ones.", "threshold_shift_of_all_cells_V": {"mean": -0.384, "standard_error": 0.066, "cells": 128, "mean_from_the_stack_with_no_layer": -0.119}, "r2SCAN": {"vacuum_step_hafnia_less_silica_eV": -0.618, "slab_gap_eV": 3.791, "highest_filled_state_shares": {"O": 0.95, "Si": 0.0, "Hf": 0.04, "Ta": 0.0, "La": 0.0}, "lowest_empty_state_shares": {"O": 0.54, "Si": 0.35, "Hf": 0.0, "Ta": 0.04, "La": 0.07}, "threshold_shift_V": -0.907, "largest_force_left_eV_per_angstrom": 0.115, "dopants": {"La": {"effective_coordination_number": 5.6, "oxygen_bond_angstrom": 2.444, "share_of_its_oxygens_on_Si": 0.46, "share_of_its_oxygens_on_Hf": 0.5}, "Ta": {"effective_coordination_number": 4.74, "oxygen_bond_angstrom": 1.923, "share_of_its_oxygens_on_Si": 0.35, "share_of_its_oxygens_on_Hf": 0.29}}, "Si_O_Si_bridges": 40, "oxygens_on_one_Si": 15, "O_O_bonds": 0}, "structure_from_the_learned_potentials": {"cell_angstrom": [10.5, 10.5, 30.0], "elements": "O Si Si O O O Si O O O O Si O Si Si O Si Si O O O Si Si O O O O O O O O O Si O O O Si Si O O O Si O O O O Si O Si O Si O O O O Si O O Si Si O O Si Si O O Si O Si O O O Hf O O Hf O O Hf O O O Hf Hf Hf O O Hf O O Hf O O Hf O O O Hf O O O O O O Hf Hf O O O O O O O O O O O Hf Hf O O O O O O Hf Hf O O Hf O O Hf Hf Hf O O O O Hf O Hf Hf Hf Ta O O Ta O O O O O O O O La Ta Ta O La La La O O O O O", "tags": "110111100111101011111011101101111001010000000011000001100111110010010000122122112221122122111222111111122111211212221221112122122211222221111221111111111111111111111111", "positions_angstrom": [[1.573, 2.525, 9.585], [2.035, 8.116, 9.506], [0.545, 3.571, 8.987], [0.266, 3.989, 12.84], [10.35, 4.443, 10.221], [8.39, 4.42, 12.162], [3.658, 10.025, 10.975], [4.433, 6.752, 5.4], [5.133, 9.379, 5.896], [7.336, 7.715, 12.044], [4.868, 5.5, 9.648], [0.82, 7.533, 12.199], [9.156, 9.576, 15.079], [8.955, 9.348, 7.037], [6.158, 7.658, 16.123], [5.259, 4.156, 5.456], [1.397, 7.162, 16.592], [7.818, 8.152, 10.597], [2.058, 6.575, 12.585], [5.01, 0.331, 10.547], [5.875, 3.216, 12.491], [8.358, 6.497, 8.29], [2.84, 6.334, 13.998], [3.835, 9.905, 12.574], [2.266, 0.189, 10.458], [4.256, 7.725, 7.838], [8.538, 6.835, 9.87], [10.055, 6.43, 12.127], [6.817, 6.023, 8.214], [5.337, 0.766, 14.449], [0.632, 0.622, 16.591], [6.08, 8.631, 14.822], [6.174, 10.433, 9.497], [9.848, 2.943, 8.013], [9.446, 10.3, 8.251], [3.467, 8.648, 10.136], [4.066, 5.213, 5.834], [1.345, 1.467, 10.798], [5.896, 3.523, 7.867], [5.955, 1.586, 5.941], [10.474, 4.151, 5.724], [6.244, 3.152, 6.321], [1.408, 8.662, 8.074], [2.59, 8.597, 5.833], [10.284, 9.016, 6.111], [8.441, 7.936, 7.611], [7.0, 3.852, 11.666], [8.959, 9.319, 10.71], [6.064, 0.06, 6.555], [7.864, 3.404, 6.134], [1.165, 8.214, 6.541], [2.559, 4.74, 5.387], [1.379, 4.453, 7.89], [7.561, 0.806, 9.766], [0.395, 8.6, 13.337], [1.242, 4.994, 6.338], [0.971, 6.608, 6.37], [2.428, 6.549, 9.296], [9.957, 4.842, 11.736], [9.102, 0.165, 9.808], [6.625, 8.863, 9.697], [6.99, 4.02, 10.1], [9.262, 3.897, 6.798], [3.867, 6.323, 8.627], [0.963, 8.155, 10.716], [5.434, 0.229, 8.055], [4.122, 8.143, 6.24], [10.235, 1.067, 10.575], [6.134, 4.733, 8.928], [9.126, 5.378, 7.44], [7.634, 10.082, 6.398], [3.843, 5.244, 7.433], [2.566, 0.204, 17.086], [5.504, 7.696, 22.797], [5.502, 10.419, 22.603], [3.754, 2.34, 19.253], [9.003, 7.695, 22.795], [7.255, 5.21, 24.558], [6.95, 7.593, 19.38], [2.801, 9.437, 18.748], [9.006, 10.419, 22.604], [0.253, 2.769, 24.608], [9.003, 3.917, 24.185], [9.066, 5.213, 20.45], [7.202, 2.442, 18.947], [3.752, 5.21, 24.558], [9.001, 2.445, 22.795], [4.163, 8.029, 18.124], [3.752, 8.018, 24.61], [7.253, 2.768, 24.613], [9.148, 0.056, 20.46], [1.856, 6.26, 15.296], [7.539, 9.283, 20.237], [9.005, 9.166, 24.187], [0.254, 8.018, 24.61], [0.254, 10.46, 24.56], [7.347, 3.974, 20.308], [1.991, 5.027, 20.495], [5.35, 6.316, 18.906], [9.17, 4.936, 14.948], [7.129, 6.411, 21.011], [6.334, 8.413, 17.555], [5.08, 8.652, 19.857], [0.252, 5.21, 24.558], [2.004, 3.916, 24.184], [8.828, 5.529, 16.872], [3.616, 6.223, 20.896], [6.971, 1.644, 16.997], [7.253, 10.459, 24.56], [5.297, 3.68, 18.69], [8.49, 6.379, 18.803], [9.005, 5.17, 22.6], [0.006, 6.491, 17.03], [2.004, 10.418, 22.603], [5.504, 5.17, 22.602], [5.504, 2.445, 22.798], [7.264, 1.234, 20.954], [5.504, 3.916, 24.185], [7.253, 6.581, 23.084], [3.756, 0.842, 20.899], [8.917, 1.33, 18.943], [0.32, 6.29, 20.974], [2.004, 2.444, 22.795], [0.073, 3.99, 20.04], [3.753, 2.769, 24.611], [3.753, 1.33, 23.086], [5.356, 4.962, 20.428], [7.254, 8.018, 24.612], [2.002, 5.17, 22.602], [2.004, 9.166, 24.186], [0.316, 1.158, 21.033], [4.838, 6.766, 16.371], [0.252, 6.58, 23.084], [5.504, 9.166, 24.187], [0.252, 1.33, 23.085], [2.003, 7.696, 22.794], [3.753, 10.46, 24.561], [2.428, 4.061, 18.68], [3.731, 3.674, 20.81], [1.787, 10.32, 20.417], [0.136, 9.327, 20.008], [7.252, 1.33, 23.086], [3.753, 6.581, 23.084], [5.674, 10.41, 20.544], [9.994, 3.245, 14.439], [3.489, 1.972, 17.121], [1.997, 2.068, 12.13], [0.366, 10.181, 14.931], [7.485, 6.735, 15.925], [3.542, 4.889, 14.039], [3.638, 7.758, 14.154], [2.533, 6.843, 17.732], [8.201, 2.454, 14.508], [5.5, 1.186, 19.054], [0.052, 1.32, 14.056], [2.641, 0.143, 14.842], [3.894, 4.669, 16.842], [6.549, 2.001, 15.3], [4.226, 9.531, 14.468], [5.431, 3.433, 15.38], [8.525, 7.686, 13.922], [0.246, 2.648, 18.115], [3.616, 2.588, 13.559], [8.552, 3.796, 17.779], [4.079, 9.378, 16.481], [1.959, 1.244, 18.981], [0.658, 3.343, 15.826], [1.297, 8.715, 16.163]]}, "structure_after_r2SCAN": {"cell_angstrom": [10.5, 10.5, 30.0], "elements": "O Si Si O O O Si O O O O Si O Si Si O Si Si O O O Si Si O O O O O O O O O Si O O O Si Si O O O Si O O O O Si O Si O Si O O O O Si O O Si Si O O Si Si O O Si O Si O O O Hf O O Hf O O Hf O O O Hf Hf Hf O O Hf O O Hf O O Hf O O O Hf O O O O O O Hf Hf O O O O O O O O O O O Hf Hf O O O O O O Hf Hf O O Hf O O Hf Hf Hf O O O O Hf O Hf Hf Hf Ta O O Ta O O O O O O O O La Ta Ta O La La La O O O O O", "tags": "110111100111101011111011101101111001010000000011000001100111110010010000122122112221122122111222111111122111211212221221112122122211222221111221111111111111111111111111", "positions_angstrom": [[1.557, 2.486, 9.545], [1.982, 8.06, 9.504], [0.545, 3.571, 8.987], [0.257, 3.894, 12.879], [10.367, 4.405, 10.24], [8.401, 4.188, 12.14], [3.591, 9.964, 10.955], [4.433, 6.752, 5.4], [5.133, 9.379, 5.896], [7.267, 7.666, 12.004], [4.868, 5.506, 9.643], [0.711, 7.426, 12.163], [8.999, 9.434, 15.006], [8.955, 9.348, 7.037], [5.958, 7.468, 16.073], [5.259, 4.156, 5.456], [1.205, 6.966, 16.512], [7.785, 8.127, 10.58], [1.941, 6.445, 12.518], [4.96, 0.251, 10.541], [5.856, 3.024, 12.43], [8.358, 6.497, 8.29], [2.715, 6.188, 13.937], [3.709, 9.845, 12.549], [2.222, 0.135, 10.382], [4.256, 7.725, 7.838], [8.539, 6.828, 9.862], [9.943, 6.324, 12.128], [6.817, 6.023, 8.214], [5.192, 0.607, 14.412], [0.456, 0.442, 16.526], [5.908, 8.465, 14.789], [6.145, 10.399, 9.498], [9.848, 2.943, 8.013], [9.446, 10.3, 8.251], [3.41, 8.569, 10.155], [4.066, 5.213, 5.834], [1.307, 1.413, 10.742], [5.896, 3.523, 7.867], [5.955, 1.586, 5.941], [10.474, 4.151, 5.724], [6.244, 3.152, 6.321], [1.408, 8.662, 8.074], [2.59, 8.597, 5.833], [10.284, 9.016, 6.111], [8.441, 7.936, 7.611], [6.989, 3.686, 11.642], [8.919, 9.298, 10.699], [6.064, 0.06, 6.555], [7.864, 3.404, 6.134], [1.165, 8.214, 6.541], [2.559, 4.74, 5.387], [1.379, 4.453, 7.89], [7.522, 0.783, 9.771], [0.294, 8.504, 13.289], [1.242, 4.994, 6.338], [0.971, 6.608, 6.37], [2.404, 6.509, 9.254], [9.946, 4.726, 11.768], [9.064, 0.144, 9.804], [6.607, 8.836, 9.659], [6.961, 4.016, 10.105], [9.262, 3.897, 6.798], [3.867, 6.323, 8.627], [0.874, 8.055, 10.681], [5.434, 0.229, 8.055], [4.122, 8.143, 6.24], [10.192, 1.053, 10.553], [6.134, 4.733, 8.928], [9.126, 5.378, 7.44], [7.634, 10.082, 6.398], [3.843, 5.244, 7.433], [2.381, 0.04, 17.039], [5.241, 7.506, 22.729], [5.24, 10.229, 22.536], [3.509, 2.167, 19.222], [8.74, 7.506, 22.728], [6.992, 5.02, 24.49], [6.718, 7.416, 19.318], [2.56, 9.233, 18.69], [8.743, 10.229, 22.536], [-0.01, 2.579, 24.54], [8.74, 3.727, 24.117], [8.817, 5.038, 20.384], [6.958, 2.249, 18.917], [3.49, 5.02, 24.491], [8.739, 2.255, 22.728], [3.932, 7.84, 18.068], [3.49, 7.828, 24.542], [6.99, 2.578, 24.546], [8.903, -0.147, 20.398], [1.711, 6.081, 15.218], [7.289, 9.102, 20.183], [8.742, 8.976, 24.119], [-0.009, 7.828, 24.542], [-0.009, 10.27, 24.493], [7.098, 3.794, 20.26], [1.744, 4.871, 20.429], [5.109, 6.127, 18.841], [8.974, 4.796, 14.865], [6.876, 6.23, 20.939], [6.13, 8.226, 17.498], [4.853, 8.47, 19.785], [-0.01, 5.02, 24.491], [1.741, 3.726, 24.117], [8.615, 5.334, 16.822], [3.354, 6.066, 20.824], [6.76, 1.439, 16.972], [6.99, 10.269, 24.493], [5.06, 3.499, 18.659], [8.261, 6.208, 18.725], [8.742, 4.98, 22.533], [-0.195, 6.292, 16.923], [1.741, 10.229, 22.536], [5.241, 4.98, 22.534], [5.241, 2.255, 22.73], [7.007, 1.053, 20.883], [5.241, 3.726, 24.117], [6.99, 6.391, 23.017], [3.501, 0.666, 20.843], [8.664, 1.129, 18.887], [0.062, 6.118, 20.906], [1.741, 2.254, 22.728], [-0.183, 3.822, 19.982], [3.491, 2.579, 24.543], [3.49, 1.14, 23.019], [5.122, 4.786, 20.37], [6.991, 7.828, 24.544], [1.74, 4.98, 22.534], [1.741, 8.976, 24.118], [0.072, 0.97, 20.949], [4.629, 6.589, 16.3], [-0.01, 6.39, 23.016], [5.242, 8.976, 24.119], [-0.011, 1.14, 23.018], [1.74, 7.506, 22.726], [3.49, 10.27, 24.494], [2.188, 3.867, 18.635], [3.487, 3.504, 20.769], [1.54, 10.12, 20.356], [-0.108, 9.135, 19.946], [6.99, 1.14, 23.019], [3.49, 6.391, 23.016], [5.423, 10.223, 20.482], [9.838, 3.106, 14.403], [3.28, 1.82, 17.059], [1.93, 1.982, 12.089], [0.217, 10.036, 14.849], [7.283, 6.545, 15.874], [3.444, 4.758, 13.966], [3.495, 7.62, 14.083], [2.316, 6.636, 17.675], [8.064, 2.278, 14.492], [5.242, 0.999, 18.998], [-0.081, 1.182, 13.979], [2.46, -0.052, 14.804], [3.694, 4.47, 16.811], [6.409, 1.824, 15.271], [4.075, 9.382, 14.441], [5.3, 3.269, 15.337], [8.374, 7.527, 13.926], [0.003, 2.427, 18.108], [3.586, 2.475, 13.471], [8.297, 3.617, 17.737], [3.898, 9.213, 16.438], [1.75, 1.042, 18.912], [0.4, 3.186, 15.854], [1.1, 8.519, 16.091]]}, "run_times": ["melt and quench of 2 cells with the learned potential PET-MAD, 64 runs (168 atoms): 2,310 to 6,753 s each on 4 vCPUs (AMD EPYC, Intel Xeon).", "r²SCAN relaxation, 128 runs (168 atoms): 128 to 709 s each on 16 vCPUs (AMD EPYC, Intel Xeon).", "HSE06 single point, 4 runs (168 atoms): 451 to 754 s each on 16 vCPUs (AMD EPYC)."]}